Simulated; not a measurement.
{"formula": "ScNi4Zn", "space_group": "F-43m", "property": "electric field gradients and quadrupole couplings", "method": {"name": "r²SCAN", "program": "our DFT code", "known_error": "In our tests on 74 crystals, 83 quadrupole couplings of various elements lay typically 10% from the measured ones, and within 25% four times in five, though small ones can be far off."}, "notes": ["The gradients are for atoms at rest. Vzz is the tensor's principal value of largest size. A coupling is the size of eQVzz/h, for the isotope's tabulated quadrupole moment Q (Stone, IAEA, INDC(NDS)-0833, 2021).", "The gradient at Ni is less sure than the known error says. In our repeats of gradients over 0.3 × 10²¹ V/m² that passed our other checks, our DFT code's and VASP's sizes differed by over a quarter at 17 of 48 sites of Ni and 12 of 44 of Ir, against 4% of all others."], "structure": {"cell": {"a": 6.689}, "sites": [["Sc", "4a", 0, 0, 0], ["Ni", "16e", 0.6241, 0.6241, 0.6241], ["Zn", "4c", 0.25, 0.25, 0.25]], "relaxed_in": "r²SCAN", "starting_structure": "a calculated one, made by putting other elements into a structure from the Materials Project or the Crystallography Open Database and relaxing it with the learned potential PET-OMat"}, "values": {"sites": {"Sc": {"Vzz_1e21_V_per_m2": 0.0}, "Ni": {"Vzz_1e21_V_per_m2": -2.47, "asymmetry": 0.0, "Vzz_axis": "along ⟨111⟩", "isotope": "61Ni", "quadrupole_coupling_size_MHz": 9.69, "highest_NQR_line_MHz": 4.84}, "Zn": {"Vzz_1e21_V_per_m2": 0.0}}}, "ground_state": {"method": "r²SCAN", "program": "our DFT code", "energy_above_hull_meV_per_atom": 0, "magnetic_order": "none"}, "notes_on_the_results": {"notes": ["Among the atoms of Ni, Vzz lies along 4 different directions.", "By Löwdin's projections, Ni's d orbitals hold 8.90 electrons, and dxy + dx²−y² − (dxz + dyz)/2 − dz² is +0.12, with z along the axis of Vzz. These counts move charge from anions to cations, so they compare only between sites with like neighbours, and to about 0.03 electron. A positive imbalance makes Vzz more positive, but uneven p orbitals, which aren't counted, often outweigh it."]}, "run_times": {"this_property": ["Our DFT code, r²SCAN single point with electric field gradients, 2 runs (6 atoms): 19 s (14×14×14 k-mesh) and 28 s (17×17×17 k-mesh) on 4 vCPUs (AMD EPYC).", "Our DFT code, r²SCAN single point (6 atoms, 11×11×11 k-mesh): 14 s on 4 vCPUs (AMD EPYC).", "Together these used 4.1 vCPU-minutes."]}}